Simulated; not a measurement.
{"formula": "Ba2CaSi4B2O14", "space_group": "I-42m", "property": "Seebeck coefficient against doping and temperature", "of": {"carriers": "holes"}, "method": {"name": "Boltzmann equation at a constant relaxation time, on r²SCAN's bands with spin–orbit coupling", "program": "The DFT code and BoltzTraP2 26.3.1", "known_error": "In our only tests with gaps over 1 eV in r²SCAN, on three oxides and TiCoSb, whose gaps reach 2.2 eV, it fell short of all 14 measured coefficients, typically by a third."}, "notes": ["BoltzTraP2 interpolated the bands from 47 k-points that symmetry leaves distinct, and misses further points near the edges by about 1 meV.", "Each mass is that of one parabolic band with as many holes and the same conductivity or Seebeck coefficient.", "The values without an axis are for grains of all orientations side by side.", "While one sign of carrier conducts, the coefficient depends on how the relaxation time changes with energy, and not on its length. The second set of values has scattering in proportion to the density of states, which in doped crystals missed measurements by more, nearly always falling short, and sometimes had the wrong sign.", "Doping only moves the Fermi level in the static crystal's bands, which is crude at 10²¹ per cm³. Phonon drag and polarons are left out, and whether the crystal can be so doped or so heated isn't calculated.", "The remaining notes are on the crystal's structure and ground state.", "The gap in r²SCAN is typically 20 to 30% too narrow, by our tests."], "caution": "Some of these results are doubtful; see the notes after them.", "values": {"net_doping_per_cm3": [1e+18, 1e+19, 1e+20, 1e+21], "seebeck_coefficient_microvolt_per_K": {"300 K": [778, 580, 382, 194], "600 K": [855, 656, 458, 260], "900 K": [868, 669, 471, 269]}, "seebeck_coefficient_with_scattering_by_density_of_states_microvolt_per_K": {"300 K": [800, 602, 404, 206], "600 K": [859, 661, 462, 263], "900 K": [880, 682, 483, 283]}, "seebeck_coefficient_by_axis_microvolt_per_K": {"a": {"300 K": [732, 533, 334, 123], "600 K": [787, 589, 391, 194], "900 K": [831, 633, 434, 239]}, "c": {"300 K": [891, 692, 496, 321], "600 K": [902, 703, 504, 297], "900 K": [885, 687, 488, 282]}}, "conductivity_over_relaxation_time_1e18_per_ohm_m_s": {"300 K": [0.00036, 0.0036, 0.036, 0.32], "600 K": [0.00038, 0.0038, 0.038, 0.38], "900 K": [0.00037, 0.0037, 0.037, 0.37]}, "conductivity_over_relaxation_time_by_axis_1e18_per_ohm_m_s": {"a": {"300 K": [0.00038, 0.0038, 0.038, 0.31], "600 K": [0.00023, 0.0023, 0.023, 0.2], "900 K": [0.00018, 0.0018, 0.018, 0.16]}, "c": {"300 K": [0.00032, 0.0032, 0.032, 0.35], "600 K": [0.00066, 0.0066, 0.067, 0.73], "900 K": [0.00075, 0.0075, 0.075, 0.78]}}, "fermi_level_below_the_valence_band_top_eV": {"300 K": [-0.2, -0.14, -0.08, -0.01], "600 K": [-0.42, -0.3, -0.18, -0.05], "900 K": [-0.65, -0.47, -0.29, -0.11]}, "conductivity_mass_in_electron_masses": {"300 K": [78, 78, 79, 88], "600 K": [75, 75, 75, 74], "900 K": [77, 77, 77, 77]}, "seebeck_mass_in_electron_masses": {"300 K": [9.1, 9.1, 9.1, 9.1], "600 K": [8.2, 8.2, 8.2, 7.9], "900 K": [6.0, 6.0, 6.0, 5.7]}, "highest_power_factor_over_relaxation_time_1e10_W_per_m_K2_s": {"300 K": 1.2, "600 K": 2.6, "900 K": 2.7}, "doping_at_that_power_factor_per_cm3": {"300 K": 1e+21, "600 K": 1e+21, "900 K": 1e+21}, "seebeck_coefficient_at_that_power_factor_microvolt_per_K": {"300 K": 194, "600 K": 260, "900 K": 269}, "gap_of_these_bands_eV": 5.53}, "structure": {"cell": {"a": 10.947, "c": 10.296}, "sites": [["Ba", "8i", 0.2048, 0.2048, 0.4991], ["Ca", "4e", 0, 0, 0.2553], ["Si", "16j", 0.0146, 0.2987, 0.7636], ["B", "8f", 0.167, 0, 0], ["O", "8i", 0.0937, 0.0937, 0.0664], ["O", "16j", 0.0029, 0.1969, 0.3455], ["O", "16j", 0.0604, 0.2462, 0.9023], ["O", "16j", 0.1107, 0.3765, 0.2116]], "relaxed_in": "r²SCAN", "starting_structure": "a measured one from the Crystallography Open Database"}, "ground_state": {"method": "r²SCAN", "program": "dft", "energy_above_hull_meV_per_atom": 0, "magnetic_order": "none"}, "notes_on_the_results": {"notes": ["The holes are so heavy that they may hop rather than move in bands, which the calculation assumes.", "The bands have a gap of 5.53 eV, against a gap of 5.53 eV without spin–orbit coupling.", "Within 0.3 eV of their top, the valence bands have maxima at the zone-boundary point k = (0.5, 0.5, 0) (one valley), at Γ (one valley, shared by 3 bands, 0.07 eV lower), at the zone-boundary point k = (0.5, 0.5, 0.5) (2 valleys, 0.29 eV lower) and at a point near k = (0.02, 0, 0.44) (2 valleys, in one spin–orbit branch, 0.29 eV lower). Here k is in the reciprocal axes of the conventional cell. Valleys with a barrier of under 15 meV between them count as one. Where the coupling parts the spins, a valley that is named for a point may lie beside it.", "The highest power factor is sought among the dopings of 10¹⁷ to 10²¹ per cm³ that give the coefficient the carriers' own sign, and leave the Fermi level within 0.5 eV of the gap. At 300, 600 and 900 K it is still rising at one of those limits."]}, "run_times": {"this_property": ["r²SCAN+SOC single point with band energies, 3 runs (46 atoms, 3×3×3 k-mesh): from 54 s (bands at 13 k-points) to 3.7 min (bands at 53 k-points) on 16 vCPUs (AMD EPYC), summing to 5.7 min.", "BoltzTraP2, band interpolation and Boltzmann transport (46 atoms, 52 bands, 47 irreducible k-points): 9 s on 4 vCPUs (AMD EPYC).", "BoltzTraP2, band interpolation and search for valleys (46 atoms, 52 bands, 47 irreducible k-points): 2 s on 4 vCPUs (AMD EPYC).", "Together these used 92 vCPU-minutes."]}}